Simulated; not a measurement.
{"formula": "ZnTe", "space_group": "P6_422", "property": "spin–orbit splittings at the band edges", "method": {"name": "r²SCAN with spin–orbit coupling", "program": "dft", "known_error": "In our tests on 11 semiconductors with no atom heavier than tellurium, r²SCAN's split-off energies were typically 5% under the measured ones (in Carrier and Wei, arXiv:cond-mat/0403409), while its gaps are usually too narrow, and its spin splittings have had only one test against measurement (Sakano et al., arXiv:1205.3005)."}, "notes": ["The bands, and so the gap, were made self-consistent with spin–orbit coupling, with no atom moved.", "Coordinates of k are in the reciprocal axes of the conventional cell.", "The remaining notes are on the crystal's structure and ground state.", "Without spin–orbit coupling, a narrow gap in r²SCAN+rVV10 of a compound of Sb, Te, Hg or Tl can be too wide as well as too narrow.", "With spin–orbit coupling a gap in r²SCAN+rVV10 is usually too narrow, so it needn't be nearer the real one than the gap without."], "values": {"r²SCAN_gap_without_the_coupling_eV": 1.08, "r²SCAN_gap_with_the_coupling_eV": 0.94, "valence_top_at": "near k = (0.07, 0, 0)", "conduction_bottom_at": "Γ", "valence_spin_splitting_meV": 120, "valence_spin_splitting_coefficient_α_eV_Å": 0.47, "conduction_spin_splitting_meV": 0, "conduction_spin_splitting_coefficient_α_eV_Å": "under 0.05"}, "measured": ["Measured on ZnTe (F-43m): band gap 2.26 eV (bulk).", "Measured on ZnTe (F-43m): band gap 2.3 eV (300 K).", "Measured on ZnTe (F-43m): band gap 2.39 eV (2 K)."], "structure": {"cell": {"a": 4.272, "c": 9.674}, "sites": [["Zn", "3c", 0.5, 0, 0], ["Te", "3d", 0.5, 0, 0.5]], "relaxed_in": "r²SCAN+rVV10", "starting_structure": "a calculated one from the Materials Project"}, "ground_state": {"method": "r²SCAN+rVV10", "program": "dft", "energy_above_hull_meV_per_atom": 141, "magnetic_order": "none"}, "notes_on_the_results": {"notes": ["Without the coupling, neither edge is a threefold level that lies clear of the other bands, so no split-off energy is given.", "Spins at the valence edge: the band's two branches lie 124 meV apart. The edge lies 0.124 Å⁻¹ from Γ, where time reversal makes them meet, and 27 meV higher than the band there. Near Γ they part by 2αk, with a linear coefficient α of 0.47 eV Å across [0 0 1] and 0.23 along it. The spins point towards the point or away from it, in a radial pattern, one way where k lies along [0 0 1] and the other way where it lies across that. Their component along any one axis makes up at most 46% of their squared length, with each direction of k weighted by its splitting squared.", "Spins at the conduction edge: the band's two branches lie within 1 meV of each other. Near Γ they have no splitting that is linear in k, or one with a coefficient under 0.05 eV Å.", "The remaining notes are on the crystal's structure and ground state.", "The crystal's relaxation began in space group P3_121 with 6 atoms in the primitive cell, and ended within 0.03 Å of the higher symmetry of space group P6_422.", "The crystal lies 141 meV per atom above another structure of this formula, a measured one (COD 1523214) in space group F-43m."]}, "run_times": {"this_property": ["r²SCAN single point, 2 runs (6 atoms): 2 s (81 k-points) and 5 s (243 k-points) on 4 vCPUs (AMD EPYC).", "r²SCAN single point with band energies, 4 runs (6 atoms, 81 k-points): from 4 s (bands at 7 k-points) to 9 s (bands at 68 k-points) on 4 vCPUs (AMD EPYC), summing to 23 s.", "r²SCAN+SOC single point with band energies (6 atoms, 81 k-points, with a search for the band edges): 79 s on 16 vCPUs (Intel Xeon).", "Together these used 23 vCPU-minutes."]}}